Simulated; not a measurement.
{"material": "amorphous SiO₂/largely crystalline HfO₂ with an oxide layer of Al, at 10.9×10¹⁴ cations/cm²", "family": "thinner and thicker dipole layers between amorphous silica and largely crystalline hafnia", "design": {"dopant": "Al", "codopant": null, "share": 50, "cations": 12}, "added_cations_1e14_per_cm2": {"Al": 10.88}, "method": "Learned potentials made this structure. NEP89 quenched the two films, and PET-MAD relaxed them, and then, with every mass set to 25 u, melted the middle of the stack at 5000 K, held it at 3200 K for 4.5 ps, cooled it to 1400 K in 9 ps and then to 100 K, and relaxed it. r²SCAN at 500 eV (PAW, Γ point, dipole correction) then relaxed it for up to 12 steps, towards 0.12 eV/Å. Atoms tagged 0 stayed where the potentials put them, and those tagged 2 moved as one body. The undoped stacks' and crystalline oxides' values were calculated beforehand in the DFT code, with the same PAW files. A threshold shift is the vacuum step of a blank, which is the same stack with a layer of HfO₂, less this stack's. The blank's layer has as many cations as this one. What HSE06 adds to the blank is taken from a blank with eight. No cell was tested for whether bonds still join the silica to the hafnia.", "check_against_measurements": "At this dose the method failed its check. With La, Al and Y, mean shifts from the blank were 0.37 V off, where predicting no shift gives 0.29, though the three came out in the measured order. From the stack with no layer, which wasn't the check's zero, they were 0.20 V off. The measured values were interpolated or scaled from other doses, and the other elements and quantities are unchecked at this one. Measured with Al alone, in other stacks: +40 mV for each 10¹⁴/cm² (Suarez-Segovia et al., IEEE Electron Device Letters), and +0.12 V for 0.56 nm of its oxide (Zheng et al., IEEE Transactions on Electron Devices, 2022).", "limits": "There is no silicon channel, gate metal or fixed charge, and the layer was put at the interface by hand. The potentials have no explicit long-range electrostatics. PET-MAD's energies favour large dipoles more than r²SCAN's do, so it probably exaggerates differences between layers. The slab's free faces can set its gap. The melt's height is fixed by an assumed volume for each oxide, which the added thickness mostly repeats.", "note": "This is one small glass. Its step scatters from glass to glass by 0.6 to 1.2 V, depending on the layer, so only the mean of many is a prediction. A state's shares are as the DFT code divides it among the atoms, and another division would give other shares.", "zero_of_the_shifts": "The blank only adds HfO₂ to HfO₂, which should shift nothing, yet its vacuum step lies 0.41 ± 0.05 V from that of the stack with no layer, for an unknown cause. So the zero of these shifts is unsure by about that much, and those from the blank were mostly more negative than the measured ones.", "threshold_shift_of_all_cells_V": {"mean": 0.295, "standard_error": 0.088, "cells": 125, "mean_from_the_stack_with_no_layer": 0.718}, "r2SCAN": {"vacuum_step_hafnia_less_silica_eV": -1.781, "slab_gap_eV": 4.162, "highest_filled_state_shares": {"O": 0.94, "Si": 0.0, "Hf": 0.01, "Al": 0.05}, "lowest_empty_state_shares": {"O": 0.4, "Si": 0.0, "Hf": 0.6, "Al": 0.0}, "threshold_shift_V": -0.211, "largest_force_left_eV_per_angstrom": 0.042, "dopants": {"Al": {"effective_coordination_number": 4.3, "oxygen_bond_angstrom": 1.814, "share_of_its_oxygens_on_Si": 0.41, "share_of_its_oxygens_on_Hf": 0.5}}, "Si_O_Si_bridges": 41, "oxygens_on_one_Si": 14, "O_O_bonds": 0}, "structure_from_the_learned_potentials": {"cell_angstrom": [10.5, 10.5, 30.0], "elements": "O O Si O Si Si Si O O O O Si O O O O O O O Si O Si O Si O Si Si O O Si O Si O O O O O Si O O Si O Si Si O O Si O O O O Si Si O O O Si O Si O O O O O O O O Si O Si Si O Hf O O Hf O Hf O O Hf O Hf O O O O O Hf Hf O O Hf O O O O Hf O O Hf O O O O O O O Hf Hf O O O O Hf O Hf O Hf Hf O O Hf Hf Hf O O Hf O O Hf O Hf O O O O Hf O Hf O O O O Al O O O O O O Al Al O Al O O Al Al O O O Al O O Al O O Al O Al Al O Al", "tags": "011100011011011010010101011011011011110001000101111110110001100010011101221111111222212112211211212112111122122121222221122211212222211122112121111111111111111111111111111111", "positions_angstrom": [[1.367, 3.552, 9.146], [2.86, 4.339, 11.27], [6.882, 4.875, 9.6], [5.367, 3.958, 12.532], [2.68, 0.043, 7.351], [1.785, 3.06, 7.65], [7.221, 2.867, 6.034], [4.962, 8.74, 13.075], [8.737, 9.109, 11.01], [1.906, 1.447, 7.583], [6.166, 10.315, 11.475], [3.918, 7.741, 12.349], [5.672, 4.278, 8.738], [6.337, 2.185, 16.134], [4.164, 6.195, 12.659], [3.459, 10.0, 8.697], [4.71, 3.76, 17.352], [0.466, 3.497, 6.724], [2.461, 7.602, 8.676], [3.162, 3.501, 17.454], [6.526, 1.433, 5.633], [0.968, 8.338, 12.805], [8.234, 2.994, 7.387], [7.586, 10.24, 10.681], [9.153, 5.465, 6.657], [3.84, 4.604, 12.556], [6.535, 1.351, 14.696], [6.089, 9.77, 6.867], [7.388, 2.114, 13.58], [4.967, 10.317, 12.621], [8.081, 5.749, 8.975], [10.328, 9.038, 10.868], [0.107, 4.442, 11.182], [5.876, 3.805, 6.247], [3.532, 0.294, 12.111], [1.805, 6.443, 15.078], [6.298, 5.763, 10.863], [1.46, 3.592, 10.77], [10.291, 7.312, 7.97], [7.688, 7.738, 7.445], [4.943, 3.433, 7.558], [8.283, 3.318, 17.824], [8.811, 6.591, 7.778], [9.366, 3.856, 6.504], [3.839, 0.305, 6.203], [3.836, 8.163, 10.791], [5.399, 0.698, 6.6], [3.132, 4.024, 13.872], [10.375, 5.478, 13.49], [8.087, 4.851, 12.673], [0.291, 7.616, 11.509], [0.39, 5.558, 15.014], [6.737, 4.503, 11.856], [5.242, 8.067, 8.657], [7.321, 3.621, 10.576], [9.715, 2.819, 12.899], [3.756, 8.474, 9.228], [8.5, 3.417, 5.115], [6.584, 8.789, 8.035], [1.469, 2.117, 11.385], [0.656, 4.025, 15.394], [1.533, 9.385, 7.054], [3.312, 3.668, 7.348], [7.314, 9.8, 9.084], [7.286, 0.093, 15.454], [0.505, 9.265, 9.447], [5.182, 1.82, 7.79], [8.748, 1.522, 12.845], [7.006, 5.356, 17.11], [9.666, 4.404, 12.515], [1.046, 8.33, 8.233], [8.394, 1.049, 11.295], [8.394, 9.622, 23.351], [4.896, 0.557, 24.878], [4.999, 6.765, 21.294], [1.288, 0.183, 19.602], [1.246, 1.631, 21.056], [3.201, 7.782, 20.784], [8.342, 4.082, 21.088], [4.873, 9.278, 21.246], [10.101, 2.906, 20.731], [10.142, 5.489, 23.069], [1.39, 4.37, 23.355], [3.144, 0.234, 23.066], [3.142, 5.481, 23.06], [4.998, 10.357, 17.427], [10.144, 0.239, 23.058], [6.19, 6.701, 19.111], [1.606, 5.186, 19.397], [6.644, 6.957, 24.451], [1.392, 0.556, 24.879], [1.226, 6.856, 20.48], [4.951, 0.035, 19.64], [1.389, 2.998, 24.829], [9.861, 9.05, 16.363], [10.225, 1.618, 19.049], [4.889, 2.999, 24.833], [8.27, 5.271, 19.1], [3.142, 2.955, 22.873], [8.399, 9.255, 21.258], [6.61, 2.738, 20.733], [8.391, 5.809, 24.885], [6.428, 1.429, 18.985], [1.517, 9.304, 21.144], [10.075, 9.482, 19.369], [1.487, 4.141, 21.167], [10.142, 8.212, 22.872], [6.643, 8.21, 22.868], [6.643, 7.909, 20.796], [10.144, 6.959, 24.457], [4.893, 5.808, 24.874], [2.545, 2.434, 16.37], [10.144, 2.963, 22.871], [8.376, 1.59, 20.901], [3.144, 6.954, 24.448], [3.143, 8.207, 22.864], [10.145, 1.706, 24.453], [6.645, 0.238, 23.061], [6.644, 1.704, 24.456], [3.16, 2.528, 20.872], [3.179, 0.938, 19.634], [8.394, 0.556, 24.879], [1.393, 9.621, 23.35], [3.144, 1.704, 24.457], [9.97, 7.895, 20.618], [4.764, 4.059, 21.169], [8.393, 8.251, 24.824], [3.312, 9.215, 17.135], [4.892, 8.249, 24.822], [8.395, 2.998, 24.826], [4.893, 4.366, 23.354], [6.644, 5.485, 23.063], [8.394, 4.373, 23.356], [10.278, 1.268, 16.149], [6.379, 4.213, 19.327], [5.014, 1.529, 21.121], [1.395, 8.249, 24.823], [4.894, 9.62, 23.35], [1.872, 0.136, 17.647], [8.365, 0.077, 19.608], [1.395, 5.808, 24.88], [9.318, 6.974, 18.592], [6.638, 2.959, 22.875], [10.19, 4.44, 19.297], [5.09, 5.464, 20.02], [2.675, 3.342, 19.024], [0.132, 8.315, 14.11], [5.245, 0.742, 13.955], [2.126, 9.607, 15.482], [3.449, 6.03, 19.559], [1.729, 1.44, 14.178], [9.123, 10.432, 15.501], [1.53, 0.785, 15.948], [8.319, 0.526, 17.601], [1.976, 3.104, 14.733], [6.726, 9.397, 19.394], [2.366, 4.956, 17.317], [6.586, 0.628, 17.166], [0.861, 8.214, 15.707], [9.979, 6.458, 16.001], [7.316, 8.022, 16.794], [3.488, 8.925, 19.15], [6.128, 6.895, 17.282], [2.501, 8.086, 13.011], [0.788, 9.9, 12.022], [9.392, 1.986, 17.509], [9.281, 0.329, 13.771], [4.412, 7.241, 16.726], [6.497, 3.676, 17.367], [8.31, 6.688, 20.812], [2.836, 6.435, 16.51], [1.924, 0.863, 12.462], [1.847, 7.725, 17.223], [8.976, 7.598, 16.934]]}, "structure_after_r2SCAN": {"cell_angstrom": [10.5, 10.5, 30.0], "elements": "O O Si O Si Si Si O O O O Si O O O O O O O Si O Si O Si O Si Si O O Si O Si O O O O O Si O O Si O Si Si O O Si O O O O Si Si O O O Si O Si O O O O O O O O Si O Si Si O Hf O O Hf O Hf O O Hf O Hf O O O O O Hf Hf O O Hf O O O O Hf O O Hf O O O O O O O Hf Hf O O O O Hf O Hf O Hf Hf O O Hf Hf Hf O O Hf O O Hf O Hf O O O O Hf O Hf O O O O Al O O O O O O Al Al O Al O O Al Al O O O Al O O Al O O Al O Al Al O Al", "tags": "011100011011011010010101011011011011110001000101111110110001100010011101221111111222212112211211212112111122122121222221122211212222211122112121111111111111111111111111111111", "positions_angstrom": [[1.367, 3.552, 9.146], [2.822, 4.067, 11.3], [6.927, 4.808, 9.589], [5.382, 3.649, 12.418], [2.68, 0.043, 7.351], [1.785, 3.06, 7.65], [7.221, 2.867, 6.034], [4.947, 8.418, 13.067], [8.741, 8.932, 10.956], [1.906, 1.447, 7.583], [6.181, 10.044, 11.513], [3.916, 7.446, 12.285], [5.672, 4.278, 8.738], [6.341, 1.666, 16.233], [4.174, 5.893, 12.589], [3.459, 10.0, 8.697], [4.74, 3.274, 17.416], [0.466, 3.497, 6.724], [2.461, 7.602, 8.676], [3.194, 2.997, 17.479], [6.526, 1.433, 5.633], [0.95, 8.023, 12.751], [8.234, 2.994, 7.387], [7.587, 10.075, 10.701], [9.153, 5.465, 6.657], [3.86, 4.296, 12.538], [6.554, 0.898, 14.769], [6.089, 9.77, 6.867], [7.43, 1.736, 13.733], [4.969, 9.998, 12.63], [8.081, 5.749, 8.975], [10.332, 8.87, 10.841], [0.048, 4.071, 11.212], [5.876, 3.805, 6.247], [3.557, 0.015, 12.1], [1.853, 6.009, 15.069], [6.4, 5.597, 10.941], [1.444, 3.336, 10.759], [10.291, 7.312, 7.97], [7.688, 7.738, 7.445], [4.943, 3.433, 7.558], [8.302, 2.735, 17.886], [8.811, 6.591, 7.778], [9.366, 3.856, 6.504], [3.839, 0.305, 6.203], [3.852, 8.008, 10.764], [5.399, 0.698, 6.6], [3.213, 3.648, 13.868], [10.382, 5.097, 13.507], [8.079, 4.403, 12.723], [0.268, 7.403, 11.402], [0.449, 5.111, 15.007], [6.766, 4.23, 11.804], [5.242, 8.067, 8.657], [7.366, 3.472, 10.453], [9.774, 2.443, 13.018], [3.756, 8.474, 9.228], [8.5, 3.417, 5.115], [6.584, 8.789, 8.035], [1.502, 1.822, 11.298], [0.738, 3.581, 15.364], [1.533, 9.385, 7.054], [3.312, 3.668, 7.348], [7.314, 9.8, 9.084], [7.295, -0.397, 15.471], [0.505, 9.265, 9.447], [5.182, 1.82, 7.79], [8.77, 1.176, 12.953], [7.066, 4.809, 17.176], [9.662, 4.006, 12.567], [1.046, 8.33, 8.233], [8.381, 0.851, 11.379], [8.405, 8.972, 23.377], [4.907, -0.093, 24.904], [5.019, 6.15, 21.34], [1.321, -0.414, 19.617], [1.262, 1.008, 21.084], [3.211, 7.192, 20.802], [8.369, 3.462, 21.129], [4.871, 8.657, 21.262], [10.123, 2.292, 20.76], [10.152, 4.84, 23.096], [1.4, 3.721, 23.381], [3.155, -0.416, 23.093], [3.153, 4.831, 23.086], [5.029, 9.795, 17.466], [10.155, -0.411, 23.085], [6.147, 6.15, 19.131], [1.606, 4.603, 19.432], [6.654, 6.307, 24.478], [1.402, -0.094, 24.906], [1.23, 6.249, 20.52], [4.964, -0.552, 19.68], [1.4, 2.348, 24.855], [9.879, 8.544, 16.358], [10.25, 1.021, 19.08], [4.899, 2.349, 24.859], [8.315, 4.684, 19.114], [3.152, 2.305, 22.899], [8.42, 8.636, 21.28], [6.632, 2.138, 20.757], [8.401, 5.16, 24.912], [6.446, 0.852, 19.018], [1.536, 8.687, 21.169], [10.1, 8.888, 19.392], [1.508, 3.521, 21.186], [10.153, 7.562, 22.898], [6.653, 7.561, 22.895], [6.648, 7.299, 20.817], [10.154, 6.31, 24.484], [4.904, 5.158, 24.9], [2.607, 1.958, 16.353], [10.155, 2.313, 22.898], [8.394, 0.976, 20.93], [3.154, 6.304, 24.474], [3.154, 7.557, 22.89], [10.155, 1.056, 24.479], [6.655, -0.412, 23.088], [6.654, 1.054, 24.483], [3.17, 1.936, 20.89], [3.202, 0.362, 19.667], [8.405, -0.094, 24.905], [1.404, 8.971, 23.377], [3.154, 1.054, 24.483], [9.981, 7.293, 20.633], [4.769, 3.452, 21.185], [8.403, 7.601, 24.851], [3.315, 8.711, 17.143], [4.903, 7.599, 24.848], [8.406, 2.348, 24.853], [4.903, 3.716, 23.38], [6.654, 4.836, 23.089], [8.404, 3.723, 23.383], [10.3, 0.756, 16.17], [6.411, 3.656, 19.382], [5.04, 0.926, 21.157], [1.406, 7.6, 24.85], [4.905, 8.97, 23.377], [1.902, -0.346, 17.651], [8.392, -0.528, 19.638], [1.406, 5.159, 24.907], [9.363, 6.398, 18.606], [6.649, 2.309, 22.902], [10.213, 3.841, 19.328], [5.095, 4.876, 20.05], [2.682, 2.766, 19.026], [0.147, 7.897, 14.075], [5.255, 0.366, 13.997], [2.15, 9.145, 15.478], [3.448, 5.441, 19.61], [1.769, 1.039, 14.155], [9.14, 9.928, 15.501], [1.565, 0.324, 15.935], [8.344, -0.044, 17.627], [2.074, 2.682, 14.722], [6.743, 8.819, 19.444], [2.392, 4.449, 17.342], [6.605, 0.079, 17.217], [0.886, 7.736, 15.673], [10.043, 5.992, 16.01], [7.351, 7.477, 16.844], [3.458, 8.372, 19.166], [6.154, 6.35, 17.312], [2.478, 7.727, 12.933], [0.79, 9.632, 12.05], [9.412, 1.412, 17.556], [9.28, -0.086, 13.794], [4.438, 6.7, 16.752], [6.524, 3.136, 17.425], [8.32, 6.074, 20.818], [2.853, 5.937, 16.532], [1.945, 0.578, 12.414], [1.863, 7.239, 17.214], [9.016, 7.09, 16.962]]}, "run_times": ["melt and quench of 2 cells with the learned potential PET-MAD, 64 runs (174 atoms): 3,056 to 6,190 s each on 4 vCPUs (AMD EPYC).", "r²SCAN relaxation, 128 runs (174 atoms): 103 to 1,002 s each on 16 vCPUs (AMD EPYC, Intel Xeon).", "HSE06 single point, 4 runs (174 atoms): 357 to 930 s each on 16 vCPUs (AMD EPYC, Intel Xeon)."]}